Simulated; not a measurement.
{"fragment": "AlClI", "formula": "AlClI", "face": "D0₂₃-ZrAl₃(110)", "about": "Part of a network of reactions for the thermal atomic layer deposition of ZrAl3 on itself. The slab was cut from the crystal at rev-vdW-DF2's lattice (a = 4.007, c = 17.296 Å), and is 8.6 Å thick, with its lowest 57% of atoms held and Al outermost. In rev-vdW-DF2 it had the lowest surface energy of 26 endings of 5 low-index faces that aren't polar, each in its smallest cell, at chemical potentials midway between those of the film's equilibria with its two neighbouring solids. In rev-vdW-DF2's tests of this slab with Cl, CO and an adatom, a finer k-mesh than the energies' moved an energy of adsorption by up to 0.03 eV (1.9%), a wider cell (where the site was the same) by 0.01 eV (0.7%), and more held layers by 0.05 eV (3.6%), where the percentages are of those energies' mean size. The film is taken to be this form of the crystal, though it may grow in another, or be amorphous.", "method": "Plane-wave PAW DFT. rev-vdW-DF2 made the structures and vibrations, from starts that learned potentials proposed, and r²SCAN+rVV10, optB88-vdW and RPBE are single points on those structures. optB88-vdW is close kin to rev-vdW-DF2, so their agreement shows little, and RPBE has no dispersion, so it binds large fragments too weakly. A star marks what is adsorbed. Each fragment is alone in its cell on a clean face, where a film that grows is crowded and rough. Energies are electronic, with no zero-point energy unless they say so. The slab is Al66Zr18, with its lowest 48 atoms held, in a cell of 1.47 nm² by 25 Å, with a dipole correction. Its k-mesh is 2×2 shifted for structures and 3×3 shifted for energies, which are extrapolated from a Gaussian smearing of 0.2 eV. Each energy had a search for lower electronic states. rev-vdW-DF2's also tested for a magnet, and the other methods have spin only where it found one. Free molecules and solids were relaxed in rev-vdW-DF2 too, in cells and meshes of their own, and each method has one cutoff for them and the slab. Atoms count as bonded within 1.22 times the sum of their covalent radii plus 0.1 Å, and hollows of different stacking aren't told apart. Wavenumbers are with the slab held still, so by the reduced mass the stretch of a bond to one of its atoms is too low, by up to about half where that atom is much the lighter.", "search": "The learned potential PET-MAD relaxed 112 starts, which were made by docking it at random sites. It then tried 64 changes to the lowest. Another learned potential relaxed 144 more starts. DFT relaxed 3 of the proposed structures.", "known_errors": ["Against 9 binding energies of H, O and small molecules on Ru, Rh and Ir, derived from measurements, the mean absolute error was 0.33 eV (29% of the mean size) in rev-vdW-DF2, 0.49 (43%) in r²SCAN+rVV10, 0.33 (29%) in optB88-vdW and 0.29 (25%) in RPBE. In rev-vdW-DF2, all of them were too strong. RPBE's error is mostly that of NH₃ and two alkanes, which it binds too weakly or not at all. In rev-vdW-DF2, 7 differences between them of over 0.2 eV (0.61 on average) were 25% off, and 100% had the right sign. So rev-vdW-DF2 missed our pass mark (0.2 eV and 25%, with differences under 50% off and 85% right in sign). Trends between faces are barely tested. No measured case had a halogen, a precursor or a large ligand, or was on Mo or a compound.", "In all 26 whole reactions that were checked against tabulated enthalpies (of metal halides, carbonyls and RuO₄), all four methods put the way from the gaseous precursor to the film too far uphill, by a mean 1.6 to 1.9 eV a molecule (47% to 57% of the mean size). Their spread doesn't show this error, and how it's shared among the steps is unknown.", "A random 75 early fragments were searched again, about three times as hard and from another seed. In rev-vdW-DF2 that found a state over 0.1 eV lower (3% of a mean formation energy) in 6 of them, by at most 0.8 eV. The larger ones among them had had about 50 to 65 starts on PET-MAD, where later ones have 112."], "first_starts_that_became_something_else_on_PET-MAD": {"AlCl* + I*": 17, "AlI* + Cl*": 3, "Al* + Cl* + I*": 2}, "formation_energy_eV": {"reaction": "Al(solid) + HCl(g) + HI(g) → AlClI* + H2(g)", "rev-vdW-DF2": -3.49, "r²SCAN+rVV10": -3.6, "optB88-vdW": -3.64, "RPBE": -2.88, "range": "0.76 eV, 22% of their mean size (0.15 eV without RPBE)", "signs": "agree"}, "in_rev-vdW-DF2": {"bonded": "Al to 4 Al and 1 Zr; Cl to 1 Al; I to 1 Al", "bonds_to_the_slab_Å": {"Al1–Zr(s)": [2.7], "Al1–Al(s)": [2.91, 2.94, 2.96, 2.96], "Cl2–Al(s)": [2.63], "I3–Al(s)": [3.02]}, "own_bonds_Å": {"Al1–Cl2": 2.24, "Al1–I3": 2.63}, "bader_charge_e": -0.72, "bader_charges_e": {"Al1": 0.84, "Cl2": -0.86, "I3": -0.7}, "work_function_eV": {"clean": 4.21, "with_it": 4.4}, "d_band_centre_of_the_bonded_atoms_when_clean_eV": 1.24, "largest_move_of_a_slab_atom_Å": 0.12, "wavenumbers_cm-1": "26 32 58 75 101 121 157 312 393", "poses_and_their_eV_above_it_on_the_structures_mesh": [["Al to 4 Al and 1 Zr; Cl to 1 Al; I to 1 Al", 0.0], ["Al to 4 Al and 1 Zr; Cl to 1 Al; I to 1 Al", 0.02]], "structure_Å": "Al1 0.00 0.00 1.20; Cl2 -1.93 0.14 2.33; I3 1.99 0.06 2.92; Zr(s) 0.17 -0.10 -1.50; Al(s) 2.67 -0.58 0.05; Al(s) 0.66 -2.61 0.02; Al(s) -2.51 0.42 -0.22; Al(s) -0.40 2.51 -0.32"}, "run_times": ["a search for a fragment's poses with the learned potential PET-MAD (87 atoms): 420 s on 16 vCPUs (AMD EPYC).", "relaxations with a learned potential, and not DFT (87 atoms): 14 s on one shared H100.", "rev-vdW-DF2 relaxation of a slab, 4 runs (84 to 87 atoms): 34 to 144 s each on 16 vCPUs (AMD EPYC, Intel Xeon).", "rev-vdW-DF2 single point on a slab, with a search for lower electronic states, 3 runs (84 to 87 atoms): 63 to 865 s each on 16 vCPUs (AMD EPYC, Intel Xeon).", "r²SCAN+rVV10 single point on a slab, with a search for lower electronic states, 2 runs (84 to 87 atoms): 99 to 366 s each on 16 vCPUs (AMD EPYC, Intel Xeon).", "optB88-vdW single point on a slab, with a search for lower electronic states, 2 runs (84 to 87 atoms): 56 to 111 s each on 16 vCPUs (AMD EPYC, Intel Xeon).", "RPBE single point on a slab, with a search for lower electronic states, 2 runs (84 to 87 atoms): 31 to 137 s each on 16 vCPUs (AMD EPYC, Intel Xeon).", "rev-vdW-DF2 force constants of an adsorbate by finite differences in the DFT code (87 atoms): 225 s on 16 vCPUs (AMD EPYC)."]}